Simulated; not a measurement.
{"material": "amorphous Si₀.₇Zr₀.₃O₂ on monolayer WS₂", "family": "amorphous insulators on monolayer channels", "design": {"channel": "WS2", "host": "Si", "guest": "Zr", "share": 0.3, "nitrogen": 0}, "what": "one periodic stack of amorphous Si₀.₇Zr₀.₃O₂ and monolayer WS₂, with two interfaces", "formula": "W12Zr12H8O84S24Si28", "method": "A stack is periodic, with one perfect trigonal prismatic sheet of 12 formula units between the two faces of a film of the insulator. The film was melted and quenched alone by the learned potential PET-MAD, with every mass set to 25 u, and four hydrogens on each face, which extra anions balance (two H₂O in an oxide). Restraints kept it within 21 Å, the anions apart, and each hydrogen on an anion near its face. That potential, with D3's dispersion, laid the sheet on the film and set the stack's height. Then r²SCAN+rVV10 relaxed its atoms for up to about eight steps at Γ, and r²SCAN at one other k-point lined up the sheet and the film's middle by the potentials at their atoms. The insulator's edges are medians over 6 cells of the glass alone, which PET-MAD quenched and r²SCAN relaxed. They are from PBE0 with 1/ε∞ of exact exchange, in one snapshot of PET-MAD's zero-point and 300 K vibrations. The sheet is cut from the 2H crystal, as r²SCAN+rVV10 relaxes that. Its edges are the free sheet's in HSE06, each moved as spin–orbit coupling moves r²SCAN's. The code is our DFT code, but for the crystal, the spin–orbit shifts and the glass's ε∞, which are VASP's.", "check_against_measurements": {"summary": "This method failed its check, against 20 barriers for holes by photoemission on MoS₂ and WS₂ of one or more layers. A change of insulator was 1.31 eV off (root mean square), where 0.5 was allowed and predicting no change gives 1.28. The values were 1.0 eV off, and the worst, one each of TiO₂ and ZnO, 2.5 eV. Three changes of channel on silica were 0.95 eV off, against 0.57. Six conduction edges by internal photoemission were from 0.4 eV too low to 1.4 eV too high. These figures are from before hydrogen was tethered to the anions in the melt. The channel's gap, which the barrier for electrons subtracts, is unchecked, as are the density, the permittivity and the bonds.", "properties": {}}, "caveats": ["The barriers rest on the dipoles of the film's faces, which the potential and the assumed amount of hydrogen set, and the standard errors leave that out. The potential feels no long-range field, and nothing keeps a film unpolarised. So a stack's barriers are for the film's middle, between faces whose own can differ by 2 eV. An insulator that is grown on a sheet may meet it quite differently, and its screening of the sheet's gap isn't included.", "A stack has a gap if r²SCAN gives it over 0.3 eV at its one k-point. The others are averaged in, and the mean is unsound if they are the majority.", "By our own rule, a cell is partly crystallised if its cations' strongest Bragg peak is over half a perfect crystal's. Glassy ones have 0.15 to 0.4 of it, and some lie between.", "The hybrid's gaps of these glasses can miss those of real films by about 2 eV either way. Silica's is 9.9 eV against a measured 8.9 (Afanas'ev and Stesmans, 2000).", "The quick quench leaves defects in some films, such as molecules of water, or silicon with under four anions."], "against_photoemission": "This very pair wasn't compared. In the check's SiO₂ on monolayer WS₂, the barrier for holes is 0.97 eV above one group's measured value. In the check's SiO₂ on multilayer WS₂, the insulator's conduction edge over the channel's valence edge is 0.59 eV above one group's measured value, and the barrier for holes is 0.85 eV above one group's measured value. This design may miss by another amount.", "this_stack": {"electron_barrier_ev": 2.075, "hole_barrier_ev": 4.028, "r2scan_gap_at_one_k_point_ev": 2.481}, "mean_of_all_stacks": {"electron_barrier_ev": 2.302, "hole_barrier_ev": 3.799, "percent_with_a_gap": 100.0}, "partly_crystallised": false, "strongest_bragg_peak_of_the_cations": 0.233, "closest_pair_across_without_hydrogen": {"atoms": "S–O", "angstrom": 2.94}, "hydrogens_on_no_anion": 0, "oxygens_with_two_or_more_hydrogens": 0, "silicons_with_under_four_anions": 0, "quench_ps": 13.8, "structure_from_learned_potential": {"lattice_angstrom": [[10.97, 0.0, 0.0], [-5.485, 9.5, 0.0], [0.0, 0.0, 26.601]], "sites_fractional": [["W", 0.1597, 0.6638, 0.0628], ["S", 0.8284, 0.3291, 0.0049], ["S", 0.825, 0.3292, 0.1216], ["W", 0.327, 0.9964, 0.0613], ["S", 0.9935, 0.6618, 0.0034], ["S", 0.9923, 0.6637, 0.1211], ["W", 0.1601, 0.1631, 0.0616], ["S", 0.8269, 0.829, 0.0024], ["S", 0.8263, 0.829, 0.1201], ["W", 0.3268, 0.4965, 0.0623], ["S", 0.9946, 0.1656, 0.0031], ["S", 0.9934, 0.1615, 0.1208], ["W", 0.494, 0.8296, 0.0616], ["S", 0.1587, 0.4971, 0.0051], ["S", 0.161, 0.4974, 0.1217], ["W", 0.4933, 0.3301, 0.0611], ["S", 0.1603, 0.9964, 0.0028], ["S", 0.1609, 0.9968, 0.1201], ["W", 0.6603, 0.6629, 0.0613], ["S", 0.3263, 0.3304, 0.0032], ["S", 0.3274, 0.3294, 0.1204], ["W", 0.8277, 0.9958, 0.0611], ["S", 0.4923, 0.6623, 0.003], ["S", 0.4946, 0.6637, 0.1204], ["W", 0.6604, 0.1627, 0.0621], ["S", 0.3264, 0.8287, 0.0032], ["S", 0.3288, 0.832, 0.1204], ["W", 0.8268, 0.4962, 0.0624], ["S", 0.4947, 0.1632, 0.0026], ["S", 0.4927, 0.1645, 0.1192], ["W", 0.9932, 0.8293, 0.0616], ["S", 0.6613, 0.4961, 0.0027], ["S", 0.6583, 0.4957, 0.1199], ["W", 0.9934, 0.3296, 0.0633], ["S", 0.6604, 0.9967, 0.0027], ["S", 0.6618, 0.9958, 0.1196], ["Si", 0.2206, 0.6137, 0.7037], ["O", 0.1595, 0.9099, 0.6526], ["O", 0.8034, 0.3942, 0.9034], ["Zr", 0.1126, 0.5735, 0.5818], ["Zr", 0.1255, 0.8931, 0.7494], ["O", 0.5653, 0.2844, 0.232], ["Si", 0.6016, 0.2436, 0.8019], ["Si", 0.9973, 0.7773, 0.64], ["O", 0.1366, 0.4659, 0.4814], ["O", 0.2635, 0.358, 0.4271], ["Zr", 0.4936, 0.8565, 0.5691], ["O", 0.0087, 0.5551, 0.8401], ["Si", 0.0687, 0.1395, 0.6849], ["O", 0.6168, 0.4272, 0.3174], ["O", 0.5795, 0.4799, 0.4177], ["O", 0.6559, 0.8259, 0.5834], ["Si", 0.8059, 0.8395, 0.5706], ["O", 0.129, 0.5344, 0.6553], ["O", 0.174, 0.1773, 0.6382], ["O", 0.1444, 0.5922, 0.3304], ["O", 0.7458, 0.5605, 0.2323], ["O", 0.1433, 0.6919, 0.5104], ["O", 0.8134, 0.6435, 0.8885], ["O", 0.8292, 0.6883, 0.4279], ["O", 0.2907, 0.2852, 0.3096], ["O", 0.5085, 0.3143, 0.8263], ["O", 0.6302, 0.2677, 0.647], ["O", 0.6779, 0.1049, 0.7089], ["O", 0.2703, 0.3424, 0.5597], ["O", 0.3272, 0.6158, 0.5651], ["O", 0.5343, 0.0415, 0.206], ["O", 0.158, 0.2534, 0.7286], ["O", 0.5061, 0.5499, 0.5251], ["O", 0.3121, 0.8096, 0.61], ["O", 0.9644, 0.3054, 0.8617], ["Si", 0.0461, 0.0486, 0.5118], ["Zr", 0.3924, 0.3534, 0.377], ["O", 0.9532, 0.8594, 0.7922], ["O", 0.2058, 0.8522, 0.3582], ["Zr", 0.9104, 0.0141, 0.8105], ["O", 0.4741, 0.4681, 0.2433], ["O", 0.2838, 0.6448, 0.845], ["O", 0.4358, 0.5031, 0.6247], ["O", 0.7536, 0.894, 0.8541], ["Zr", 0.7967, 0.7718, 0.7224], ["O", 0.3714, 0.6202, 0.7016], ["O", 0.6313, 0.678, 0.6808], ["Zr", 0.6886, 0.691, 0.8492], ["Si", 0.2961, 0.8877, 0.6575], ["O", 0.1758, 0.078, 0.5487], ["O", 0.4673, 0.0684, 0.2977], ["Zr", 0.9654, 0.7196, 0.4829], ["O", 0.9494, 0.7207, 0.6983], ["O", 0.0136, 0.9852, 0.7099], ["O", 0.8913, 0.1673, 0.7747], ["O", 0.0596, 0.1867, 0.4857], ["O", 0.2134, 0.4184, 0.905], ["Si", 0.8866, 0.3971, 0.8531], ["Si", 0.5745, 0.1508, 0.2532], ["O", 0.2633, 0.0881, 0.7653], ["Si", 0.8338, 0.1836, 0.3112], ["O", 0.842, 0.513, 0.4959], ["Zr", 0.7592, 0.529, 0.3727], ["Si", 0.5598, 0.2068, 0.5913], ["Si", 0.1577, 0.6431, 0.8105], ["O", 0.247, 0.7782, 0.7054], ["O", 0.0025, 0.3036, 0.4103], ["O", 0.8002, 0.7288, 0.5275], ["Si", 0.4871, 0.8261, 0.4423], ["O", 0.5988, 0.7713, 0.4401], ["O", 0.4204, 0.0315, 0.6805], ["Si", 0.3881, 0.5065, 0.5673], ["O", 0.9861, 0.3251, 0.3069], ["O", 0.3992, 0.1763, 0.3933], ["O", 0.7599, 0.9299, 0.7417], ["O", 0.8414, 0.0466, 0.2932], ["Si", 0.5743, 0.1629, 0.694], ["O", 0.4852, 0.5832, 0.8715], ["Zr", 0.6405, 0.6329, 0.4686], ["Si", 0.8127, 0.0922, 0.7229], ["O", 0.5034, 0.9416, 0.4027], ["Si", 0.1767, 0.6217, 0.4618], ["Si", 0.8433, 0.2761, 0.4135], ["O", 0.9216, 0.1413, 0.6755], ["O", 0.9417, 0.6562, 0.3381], ["O", 0.4326, 0.5343, 0.3366], ["O", 0.9074, 0.9937, 0.5475], ["O", 0.6632, 0.3021, 0.5477], ["O", 0.9421, 0.4019, 0.5582], ["O", 0.0312, 0.5233, 0.2396], ["O", 0.7334, 0.2038, 0.2719], ["Si", 0.0923, 0.6887, 0.3587], ["Si", 0.1191, 0.326, 0.4517], ["O", 0.0086, 0.6778, 0.5992], ["Si", 0.1095, 0.3012, 0.8634], ["O", 0.2474, 0.3918, 0.8202], ["O", 0.0394, 0.927, 0.4765], ["O", 0.2376, 0.4763, 0.2631], ["Si", 0.6001, 0.4354, 0.2564], ["Si", 0.8133, 0.3655, 0.5189], ["O", 0.7697, 0.3376, 0.8083], ["O", 0.0741, 0.1431, 0.857], ["O", 0.1485, 0.5589, 0.7587], ["Si", 0.3563, 0.4441, 0.2869], ["O", 0.5394, 0.0916, 0.8285], ["O", 0.0742, 0.6449, 0.4212], ["Zr", 0.3231, 0.2908, 0.7666], ["O", 0.8836, 0.8233, 0.6221], ["O", 0.179, 0.796, 0.8016], ["O", 0.4145, 0.2138, 0.5928], ["O", 0.5582, 0.2409, 0.7437], ["O", 0.7692, 0.1598, 0.3686], ["Si", 0.2637, 0.2059, 0.5865], ["O", 0.3288, 0.6903, 0.437], ["O", 0.448, 0.4303, 0.7189], ["O", 0.4929, 0.8846, 0.4989], ["O", 0.7984, 0.2559, 0.4731], ["Si", 0.4697, 0.5568, 0.6815], ["Zr", 0.3968, 0.015, 0.3656], ["O", 0.5415, 0.0514, 0.5867], ["Si", 0.3238, 0.5284, 0.8623], ["Si", 0.1004, 0.4777, 0.2854], ["O", 0.6882, 0.6467, 0.7799], ["O", 0.8191, 0.4016, 0.3942], ["H", 0.5237, 0.9519, 0.2147], ["H", 0.0688, 0.5244, 0.2067], ["H", 0.9077, 0.0279, 0.31], ["H", 0.8299, 0.5543, 0.237], ["H", 0.4966, 0.3029, 0.8623], ["H", 0.908, 0.6743, 0.877], ["H", 0.7942, 0.478, 0.9076], ["H", 0.5987, 0.0512, 0.8333]]}, "structure_after_r2scan": {"lattice_angstrom": [[10.97, 0.0, 0.0], [-5.485, 9.5, 0.0], [0.0, 0.0, 26.601]], "sites_fractional": [["W", 0.1016, 0.606, 0.0597], ["S", 0.7668, 0.2704, 0.0016], ["S", 0.7677, 0.2729, 0.119], ["W", 0.2683, 0.9393, 0.0594], ["S", 0.9354, 0.6057, 0.0007], ["S", 0.9346, 0.6063, 0.1186], ["W", 0.1019, 0.1061, 0.0594], ["S", 0.7684, 0.7726, 0.9998], ["S", 0.7683, 0.7726, 0.1181], ["W", 0.2683, 0.4392, 0.0597], ["S", 0.9356, 0.1072, 0.0004], ["S", 0.9346, 0.1049, 0.1185], ["W", 0.4349, 0.772, 0.0593], ["S", 0.1004, 0.4386, 0.0011], ["S", 0.1017, 0.4394, 0.1189], ["W", 0.4348, 0.2724, 0.0594], ["S", 0.1019, 0.9396, 0.0003], ["S", 0.1015, 0.9392, 0.1183], ["W", 0.6018, 0.606, 0.0591], ["S", 0.2682, 0.2728, 0.0005], ["S", 0.2686, 0.2725, 0.1186], ["W", 0.7686, 0.939, 0.059], ["S", 0.4344, 0.6054, 0.0006], ["S", 0.4356, 0.606, 0.1185], ["W", 0.601, 0.1052, 0.0601], ["S", 0.2679, 0.772, 0.0004], ["S", 0.2689, 0.7731, 0.1185], ["W", 0.7682, 0.4389, 0.0596], ["S", 0.4354, 0.1059, 0.0005], ["S", 0.4341, 0.1059, 0.1186], ["W", 0.935, 0.7727, 0.0592], ["S", 0.6018, 0.4389, 0.0001], ["S", 0.6012, 0.4395, 0.1182], ["W", 0.9343, 0.2723, 0.0601], ["S", 0.6014, 0.9395, 0.0003], ["S", 0.6018, 0.9374, 0.1179], ["Si", 0.2554, 0.6361, 0.7015], ["O", 0.1703, 0.9282, 0.656], ["O", 0.8643, 0.3973, 0.901], ["Zr", 0.1246, 0.5892, 0.5831], ["Zr", 0.1355, 0.8996, 0.748], ["O", 0.5698, 0.2927, 0.2362], ["Si", 0.6402, 0.2679, 0.8011], ["Si", 0.0075, 0.7964, 0.6404], ["O", 0.1577, 0.4842, 0.4886], ["O", 0.2753, 0.3676, 0.4315], ["Zr", 0.5038, 0.875, 0.5693], ["O", 0.0537, 0.5794, 0.8381], ["Si", 0.0899, 0.1715, 0.6925], ["O", 0.6117, 0.4346, 0.3211], ["O", 0.5838, 0.4901, 0.4194], ["O", 0.6539, 0.8269, 0.5863], ["Si", 0.8055, 0.8468, 0.5712], ["O", 0.1539, 0.552, 0.6554], ["O", 0.2063, 0.2114, 0.6491], ["O", 0.1421, 0.5852, 0.3336], ["O", 0.7442, 0.5712, 0.237], ["O", 0.1548, 0.7082, 0.5122], ["O", 0.842, 0.6497, 0.8798], ["O", 0.8365, 0.6939, 0.43], ["O", 0.29, 0.2869, 0.3118], ["O", 0.5436, 0.3313, 0.8281], ["O", 0.6259, 0.294, 0.6461], ["O", 0.7034, 0.1475, 0.7024], ["O", 0.2692, 0.3564, 0.5627], ["O", 0.3404, 0.6353, 0.568], ["O", 0.6121, 0.0864, 0.2113], ["O", 0.163, 0.2632, 0.7438], ["O", 0.5035, 0.56, 0.5215], ["O", 0.3205, 0.8346, 0.6073], ["O", 0.0263, 0.3325, 0.845], ["Si", 0.042, 0.0597, 0.5162], ["Zr", 0.3964, 0.3601, 0.3776], ["O", 0.9717, 0.8696, 0.7929], ["O", 0.204, 0.8485, 0.3602], ["Zr", 0.9933, 0.0691, 0.8029], ["O", 0.4707, 0.4704, 0.2455], ["O", 0.3357, 0.6956, 0.8422], ["O", 0.4545, 0.5122, 0.6213], ["O", 0.8467, 0.9621, 0.8533], ["Zr", 0.8001, 0.7923, 0.7213], ["O", 0.4064, 0.6426, 0.696], ["O", 0.6564, 0.6481, 0.6802], ["Zr", 0.753, 0.7546, 0.8507], ["Si", 0.3108, 0.91, 0.6568], ["O", 0.1533, 0.0877, 0.5611], ["O", 0.4518, 0.0547, 0.2907], ["Zr", 0.9724, 0.7308, 0.4853], ["O", 0.96, 0.7438, 0.6986], ["O", 0.02, 0.0123, 0.7178], ["O", 0.8729, 0.1337, 0.7706], ["O", 0.0652, 0.1994, 0.4884], ["O", 0.2656, 0.471, 0.9005], ["Si", 0.9365, 0.4172, 0.8467], ["Si", 0.5863, 0.1647, 0.2585], ["O", 0.2709, 0.0972, 0.7648], ["Si", 0.8275, 0.1851, 0.3206], ["O", 0.8592, 0.525, 0.4985], ["Zr", 0.7593, 0.5261, 0.3755], ["Si", 0.563, 0.2238, 0.5908], ["Si", 0.2014, 0.6743, 0.8086], ["O", 0.2722, 0.7963, 0.7025], ["O", 0.0222, 0.3384, 0.4161], ["O", 0.801, 0.7339, 0.5293], ["Si", 0.4951, 0.842, 0.4415], ["O", 0.608, 0.7882, 0.4381], ["O", 0.4332, 0.0528, 0.6813], ["Si", 0.3947, 0.5205, 0.5667], ["O", 0.9857, 0.3144, 0.3116], ["O", 0.4053, 0.1815, 0.3901], ["O", 0.7369, 0.9288, 0.7083], ["O", 0.7986, 0.0426, 0.2919], ["Si", 0.5862, 0.1895, 0.6929], ["O", 0.5482, 0.6588, 0.8764], ["Zr", 0.6459, 0.6479, 0.4678], ["Si", 0.8148, 0.0972, 0.7134], ["O", 0.506, 0.9533, 0.4007], ["Si", 0.1864, 0.6335, 0.4645], ["Si", 0.8554, 0.2834, 0.4206], ["O", 0.9517, 0.18, 0.6757], ["O", 0.9406, 0.6489, 0.3409], ["O", 0.4253, 0.5367, 0.338], ["O", 0.8908, 0.999, 0.5445], ["O", 0.6699, 0.3205, 0.5481], ["O", 0.9502, 0.4146, 0.5641], ["O", 0.0144, 0.5107, 0.2455], ["O", 0.7212, 0.231, 0.2964], ["Si", 0.0924, 0.6839, 0.3613], ["Si", 0.1342, 0.3436, 0.4566], ["O", 0.0216, 0.6959, 0.6008], ["Si", 0.1825, 0.3561, 0.856], ["O", 0.3262, 0.4573, 0.8176], ["O", 0.0482, 0.9399, 0.4832], ["O", 0.2291, 0.4705, 0.2643], ["Si", 0.599, 0.4424, 0.2594], ["Si", 0.8245, 0.378, 0.5233], ["O", 0.81, 0.3654, 0.8047], ["O", 0.1705, 0.206, 0.8462], ["O", 0.1934, 0.586, 0.758], ["Si", 0.3511, 0.4444, 0.2882], ["O", 0.5877, 0.1146, 0.8248], ["O", 0.077, 0.6448, 0.4239], ["Zr", 0.3522, 0.302, 0.772], ["O", 0.8977, 0.8461, 0.6211], ["O", 0.2084, 0.8205, 0.7985], ["O", 0.4121, 0.2197, 0.5886], ["O", 0.5766, 0.2637, 0.7452], ["O", 0.7922, 0.1533, 0.3807], ["Si", 0.266, 0.2233, 0.5914], ["O", 0.3368, 0.7051, 0.4385], ["O", 0.4418, 0.4235, 0.7158], ["O", 0.506, 0.9016, 0.4986], ["O", 0.8129, 0.2642, 0.4802], ["Si", 0.4887, 0.5581, 0.6788], ["Zr", 0.3938, 0.0166, 0.3611], ["O", 0.5554, 0.0721, 0.5883], ["Si", 0.388, 0.5899, 0.8618], ["Si", 0.093, 0.4686, 0.2888], ["O", 0.6922, 0.6977, 0.7826], ["O", 0.8096, 0.3911, 0.3983], ["H", 0.6175, 0.004, 0.2198], ["H", 0.0392, 0.5041, 0.2113], ["H", 0.8536, 0.9999, 0.3008], ["H", 0.8287, 0.5657, 0.2414], ["H", 0.5445, 0.3368, 0.8643], ["H", 0.9405, 0.6813, 0.8744], ["H", 0.8394, 0.4687, 0.9087], ["H", 0.654, 0.0817, 0.8279]]}, "definitions": "The barrier for holes is the channel's valence edge less the insulator's, and that for electrons is the insulator's conduction edge less the channel's. By our own rule, the glass's valence edge passes over one filled level for every 20 anions, which in oxides usually puts it 0.2 to 0.7 eV under the highest, and with nitrogen can put it further. Its conduction edge passes over up to as many empty levels that are spread over fewer than ten atoms.", "run_times": ["r²SCAN and HSE06 on the channel in our DFT code, 2 runs (3 to 12 atoms): 22 to 28 s each on 16 vCPUs (AMD EPYC, Intel Xeon).", "melt, quench and vibrations of the glass with PET-MAD, 6 runs (111 atoms): 1,100 to 2,789 s each on 4 vCPUs (AMD EPYC, Intel Xeon).", "r²SCAN relaxation of the glass in our DFT code, 6 runs (111 atoms): 137 to 367 s each on 16 vCPUs (AMD EPYC, Intel Xeon).", "levels of the glass in our DFT code, once with HSE06 and twice with dielectric-dependent PBE0, 6 runs (111 atoms): 236 to 490 s each on 16 vCPUs (AMD EPYC, Intel Xeon).", "melt and quench of the film with PET-MAD, 16 runs (132 atoms): 725 to 1,643 s each on 4 vCPUs (AMD EPYC, Intel Xeon).", "relaxation of the sheet on the film with PET-MAD and D3, 16 runs (168 atoms): 282 to 902 s each on 4 vCPUs (AMD EPYC, Intel Xeon).", "r²SCAN+rVV10 relaxation of the stack in our DFT code, 16 runs (168 atoms): 51 to 141 s each on 16 vCPUs (AMD EPYC, Intel Xeon)."]}